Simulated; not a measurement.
{"what": "The passage of one Ni atom through monolayer 1H-TaS₂ with no defect.", "series": ["Metals through monolayer 1H-TaS₂ with no defect (the metal changes)", "Ni through openings in monolayer 1H-TaS₂ (the opening changes)", "Ni through sheets with no defect (the sheet changes)"], "method": "Plane-wave PAW DFT in our DFT code, with a smooth cutoff about 480 eV, Gaussian smearing of 0.1 eV, a dipole correction and a search for lower electronic states at each minimum and top. Structures, and every value that names no other method, are from rev-vdW-DF2 on a shifted 2×2 k-mesh, at its own lattice constant. The values of r²SCAN+rVV10, RPBE are single points at those structures, and not their own minima or saddles. RPBE has no dispersion. In our tests r²SCAN+rVV10 made cells of this sheet magnetic with no guest, which is probably false and makes that method's values noisy. Each value under energies includes the change that rev-vdW-DF2 gave on a shifted 4×4 k-mesh. The periodic cell is neutral, with one guest, and the sheet free-standing, with no substrate, metal film or field. Energies are static, with no zero-point or thermal terms, and with collinear spin and no spin–orbit coupling.", "search": "The learned potential PET-MAD-S 1.6 proposed the structures: it dropped the atom on up to ten spots of each face (or of one, where they're alike) and put it at 16 random places in the sheet, all within 2.5 Å of the cell's middle, and relaxed 15 ways through, of which 1 had its minima relaxed in DFT. The minima and tops given here were then relaxed in rev-vdW-DF2, with every atom free and the cell fixed, the tops by a climbing elastic band. The atom was also dropped on any of the usual sites that those lacked in rev-vdW-DF2 itself. The path is the lowest over all those hops, which may be joined through copies by symmetry. Hops that looked far lower than the highest weren't climbed. No path was tried on which the atom stays behind in place of one of the sheet's, so a lower route may exist.", "lab_check": "The barriers are unchecked, as we found no measured one for a metal's passage through a known opening. Against related measurements, mostly on supported sheets or bulk crystals, r²SCAN+rVV10 missed two of our marks. Taking a top under the free atom's energy plus 0.3 eV as passable, it gave 4 of 5 reported outcomes (3 of them inferred with DFT's help), but not the only one that was blocked, Au at bilayer silica. For K on graphene it gave a binding 46% (0.46 eV) stronger, and a height just over 7% lower, than those on graphite, against marks of 25% and 7%. It met our marks on 6 bond lengths in graphene's holes (1.2% off on average; 4 are EXAFS fits of N-doped carbon powders) and on adatoms' sites and magnetism (5 of 6 right, but not Co's site).", "known_errors": "The search can miss a lower path or minimum. A second one, with other random starts and twice the effort, moved 5 of 58 random cases' barriers by over 0.1 eV: one down by 0.4 eV (53%), and four up by 8 to 14%. Another learned potential led DFT to a barrier over 0.1 eV lower in 2 of 27 (by 4 to 5%), and to such a deeper minimum in 1 of 28 (by 7% of its binding). Cells about twice as large moved 10 barriers by 0.05 eV on average (1.5% of their mean, but 45% of the smallest), and their binding energies by up to 7%, though the cases that depend most on the k-mesh weren't among them. In 4 cases VASP, on the same structures, differed by up to 0.02 eV in the barrier (at most 8%) and up to 0.13 eV in the binding energy (29% of that one).", "definitions": "A minimum counts if the guest has pulled none of the sheet's atoms from its place, or else only where no other was found. A landing is the lowest such one that an atom dropped from that side relaxed into, which can lie within the sheet, or at which the proposed paths stopped at over 2.1 Å from the middle on that side, if the way from there has the same top. A barrier is the path's top over that landing, so it leaves out the energy to get away again afterwards. The binding energy is the free atom's and the empty sheet's, less that of the deepest minimum that counts, which needn't lie on the path. A height is over the sheet's middle plane, as that lies about the atom. The solid metal is fcc Ni.", "empty_sheet": {"cell": "Ta16S32", "unstrained_lattice_constant_A": 3.325, "faces_are_alike": true, "widest_straight_channel_radius_to_the_nuclei_A": 1.92, "cell_moment_muB": {"rev-vdW-DF2": 0.0, "r²SCAN+rVV10": 0.02, "RPBE": 0.05}, "work_function_of_the_upper_face_eV": 6.12}, "free_atom_moment_muB": {"rev-vdW-DF2": 2.0, "r²SCAN+rVV10": 2.0, "RPBE": 2.0}, "outcome": "In rev-vdW-DF2 the cell's moment is 0 μB at the upper landing and 1 at the top, so the barrier assumes that the spin changes freely on the way.", "energies": {"barrier_from_above_eV": {"rev-vdW-DF2": 2.66, "r²SCAN+rVV10": 2.83, "RPBE": 2.83}, "binding_energy_eV": {"rev-vdW-DF2": 4.31, "r²SCAN+rVV10": 4.0, "RPBE": 3.45}, "top_over_the_free_atom_eV": {"rev-vdW-DF2": -1.65, "r²SCAN+rVV10": -1.16, "RPBE": -0.62}, "deepest_minimum_over_the_solid_metal_eV": {"rev-vdW-DF2": 0.57}, "top_over_the_solid_metal_eV": {"rev-vdW-DF2": 3.23}}, "agreement": {"barrier_from_above": "The 3 functionals span 0.17 eV (6% of rev-vdW-DF2's value), and agree on the sign.", "binding_energy": "The 3 functionals span 0.86 eV (20% of rev-vdW-DF2's value), and agree on the sign.", "top_over_the_free_atom": "The 3 functionals span 1.03 eV (62% of rev-vdW-DF2's value), and agree on the sign."}, "rates": {"about": "log₁₀ of the passages a second of an atom at the upper landing, by Arrhenius's law with an assumed, and not calculated, attempt frequency of 10¹³ per second. It leaves out getting away on the far side, and the atom's leaving by easier ways.", "at_100_C": {"rev-vdW-DF2": -22.9, "r²SCAN+rVV10": -25.2, "RPBE": -25.2, "spread_in_decades": 2.3}, "at_400_C": {"rev-vdW-DF2": -6.9, "r²SCAN+rVV10": -8.2, "RPBE": -8.2, "spread_in_decades": 1.3}}, "landing_from_above": {"height_A": 1.76, "nearest_neighbours_A": {"S": [2.09, 2.12, 2.12], "Ta": [2.65, 2.65, 2.71]}, "guest_hirshfeld_moment_muB": 0.0, "guest_bader_charge_e": 0.16, "largest_move_of_a_sheet_atom_A": 0.24, "cell_moment_muB": {"rev-vdW-DF2": 0.0, "r²SCAN+rVV10": 0.79, "RPBE": 0.0}, "work_function_of_the_upper_face_eV": 5.91}, "top_of_the_path": {"height_A": 0.0, "nearest_neighbours_A": {"Ta": [2.28, 2.34, 2.35], "S": [2.37, 2.37, 2.37, 2.37]}, "guest_hirshfeld_moment_muB": 0.47, "guest_bader_charge_e": 0.15, "largest_move_of_a_sheet_atom_A": 0.5, "cell_moment_muB": {"rev-vdW-DF2": 1.23, "r²SCAN+rVV10": 3.79, "RPBE": 2.02}, "work_function_of_the_upper_face_eV": 6.01, "energy_of_bending_the_sheet_alone_eV": 2.38}, "path": {"about": "From above to below, in rev-vdW-DF2, without the finer mesh. Energies count from the landing from above, and the images' include the smearing's entropy.", "steps": [{"minimum_eV": 0.0, "height_A": 1.76, "nearest_neighbours_A": {"S": [2.09, 2.12, 2.12], "Ta": [2.65, 2.65, 2.71]}}, {"hop": "climbed", "top_eV": 2.69, "images_height_A": [1.76, 1.36, 0.67, 0.0, -0.62, -1.39, -1.75], "images_eV": [0.0, 0.41, 2.09, 2.7, 2.16, 0.35, 0.0], "images_cell_moment_muB": [0.0, 0.0, 0.0, 1.2, 0.0, 0.0, 0.0]}, {"minimum_eV": 0.0, "height_A": -1.76, "nearest_neighbours_A": {"S": [2.09, 2.12, 2.12], "Ta": [2.65, 2.65, 2.71]}}]}, "structures": {"about": "Cartesian positions in Å, from rev-vdW-DF2, of the guest and of 24 of the sheet's atoms about its way.", "cell": [[13.302, 0.0, 0.0], [-6.651, 11.52, 0.0], [0.0, 0.0, 17.0]], "empty": ["Ta 0.00 1.92 0.00", "S 1.66 0.96 1.57", "S 1.66 0.96 -1.57", "Ta -1.66 4.79 0.00", "S 0.00 3.84 1.57", "S 0.00 3.84 -1.57", "Ta 1.66 -0.96 0.00", "S 3.32 -1.92 1.56", "S 3.32 -1.92 -1.56", "Ta 3.31 1.92 0.00", "Ta 1.65 4.79 0.00", "S 3.32 3.84 1.56", "S 3.32 3.84 -1.56", "S -3.33 -1.92 1.57", "S -3.33 -1.92 -1.57", "Ta -3.33 1.92 0.00", "S -1.66 0.96 1.57", "S -1.66 0.96 -1.57", "S -3.32 3.84 1.57", "S -3.32 3.84 -1.57", "Ta -0.01 -3.83 0.00", "Ta -1.67 -0.96 0.00", "S 0.00 -1.92 1.57", "S 0.00 -1.92 -1.57"], "landing_from_above": ["Ni -0.05 0.03 1.84", "Ta 0.05 1.99 0.06", "S 1.83 1.02 1.69", "S 1.64 0.93 -1.49", "Ta -1.64 4.80 -0.01", "S 0.00 3.88 1.60", "S -0.01 3.83 -1.57", "Ta 1.74 -1.01 0.07", "S 3.36 -1.94 1.61", "S 3.31 -1.91 -1.58", "Ta 3.33 1.95 -0.03", "Ta 1.67 4.78 -0.01", "S 3.36 3.86 1.54", "S 3.31 3.84 -1.61", "S -3.36 -1.94 1.60", "S -3.32 -1.91 -1.57", "Ta -3.37 1.95 -0.02", "S -1.85 1.07 1.67", "S -1.63 0.94 -1.45", "S -3.36 3.88 1.52", "S -3.31 3.85 -1.59", "Ta -0.03 -3.86 -0.03", "Ta -1.69 -1.04 0.07", "S 0.03 -2.09 1.69", "S 0.01 -1.89 -1.49"], "top_of_the_path": ["Ni 0.00 0.14 0.00", "Ta 0.00 2.42 0.00", "S 1.63 0.93 1.53", "S 1.63 0.93 -1.52", "Ta -1.73 4.88 0.00", "S 0.00 4.03 1.68", "S 0.00 4.03 -1.68", "Ta 1.94 -1.18 0.00", "S 3.44 -2.00 1.63", "S 3.44 -2.00 -1.63", "Ta 3.31 1.95 0.00", "Ta 1.72 4.87 0.00", "S 3.31 3.84 1.58", "S 3.31 3.84 -1.58", "S -3.44 -2.00 1.63", "S -3.44 -1.99 -1.63", "Ta -3.33 1.95 0.00", "S -1.64 0.93 1.52", "S -1.64 0.93 -1.52", "S -3.31 3.84 1.58", "S -3.31 3.84 -1.58", "Ta 0.00 -3.86 0.00", "Ta -1.93 -1.17 0.00", "S 0.00 -1.92 1.54", "S 0.00 -1.92 -1.54"]}, "run_times": ["relaxation with rev-vdW-DF2 in our DFT code (3 atoms): 9 s on 8 vCPUs (AMD EPYC).", "starting structures, relaxed by the learned potential PET-MAD-S 1.6 (48 atoms): 29 s on 4 vCPUs (AMD EPYC).", "rev-vdW-DF2 relaxations in our DFT code, with searches for lower electronic states, 7 runs (48 to 49 atoms): 63 to 294 s each on 16 vCPUs (AMD EPYC).", "a search for resting places and paths, by the learned potential PET-MAD-S 1.6 (49 atoms): 284 s on 8 vCPUs (Intel Xeon).", "rev-vdW-DF2 climbing elastic band in our DFT code, with a search for lower electronic states at its top, 2 runs (49 atoms): 493 to 1,297 s each on 16 vCPUs (AMD EPYC).", "single points in our DFT code, with searches for lower electronic states, by rev-vdW-DF2, r²SCAN+rVV10, RPBE, 4 runs (1 to 49 atoms): 522 to 1,828 s each on 16 vCPUs (AMD EPYC).", "single points in our DFT code, with searches for lower electronic states, by rev-vdW-DF2 (48 atoms): 142 s on 16 vCPUs (AMD EPYC).", "rev-vdW-DF2 relaxation of the solid metal in our DFT code (1 atoms): 10 s on 8 vCPUs (AMD EPYC)."]}